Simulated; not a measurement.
{"formula": "Li2Y2PaSe6", "space_group": "C2/m", "property": "magnetic ground state among collinear orders", "method": {"name": "r²SCAN+rVV10", "program": "dft", "known_error": "On compounds of Ce, Yb and the actinides in our tests, it told rightly whether a magnet has a net moment or is an antiferromagnet in 29 of 41, and gave moments to 30 of 43 that have no magnetic order. Its competing phases and elements may have used any of our builds. Put on one zero, their energies agreed within 0.13 meV per atom in nine of ten, but about one magnetic run in fifty ended in another state."}, "notes": ["The moments are spins alone, and a site's is that within a sphere whose radius is about 0.4 of its atom's shortest bond.", "The values with spin–orbit coupling rest on a further run, with no atom moved and the spins started along c. All the others leave it out.", "Few compounds of Pa have been made, so a missing competing phase is likelier than usual.", "A partly filled 5f shell has several states in r²SCAN, and a calculation can end in one that is up to 0.1 eV per atom above the lowest, with another gap and another ranking of the magnetic orders.", "The moments on protactinium are the spins alone, without the orbital moment, which opposes the spin and is usually as large or larger. The real moments on protactinium, and their order, may be quite different, or they may vanish.", "r²SCAN puts the filled 5f levels of protactinium too high and the empty ones too low, so the real gap may be much wider than r²SCAN's.", "With spin–orbit coupling a gap in r²SCAN+rVV10 is usually too narrow, so it needn't be nearer the real one than the gap without."], "caution": "Some of these results are doubtful; see the notes after them.", "values": {"magnetic_order": "ferromagnetic", "kind_of_order_is_decided_in_this_method": false, "net_moment_μB_per_formula_unit": 1.0, "magnetisation_T": 0.042, "site_moments_μB": {"Pa": 0.95}, "with_spin_orbit": {"sizes_of_spin_moments_μB": {"Pa": 0.87}, "net_spin_moment_μB_per_formula_unit": 0.93}, "without_it_on_the_same_k_points": {"sizes_of_spin_moments_μB": {"Pa": 0.95}, "net_spin_moment_μB_per_formula_unit": 1.0}, "list_of_orders": [{"order": "parallel spins", "energy_meV_per_magnetic_atom": 0}, {"order": "spins opposed in all of the Pa–Pa pairs at 6.82 Å and none at 7.09 Å", "energy_meV_per_magnetic_atom": 0.2}, {"order": "spins opposed in none of the Pa–Pa pairs at 6.82 Å and 2/3 at 7.09 Å", "energy_meV_per_magnetic_atom": 2.2}, {"order": "spins opposed in all of the Pa–Pa pairs at 6.82 Å and 2/3 at 7.09 Å", "energy_meV_per_magnetic_atom": 2.5}]}, "structure": {"cell": {"a": 7.098, "b": 12.267, "c": 6.821, "beta": 110.24}, "sites": [["Li", "4g", 0, 0.1692, 0], ["Y", "4h", 0, 0.3348, 0.5], ["Pa", "2c", 0, 0, 0.5], ["Se", "4i", 0.2459, 0, 0.2482], ["Se", "8j", 0.2475, 0.1684, 0.7511]], "relaxed_in": "r²SCAN+rVV10", "starting_structure": "a calculated one from the Alexandria database"}, "ground_state": {"method": "r²SCAN+rVV10", "program": "dft", "energy_above_hull_meV_per_atom": 31}, "notes_on_the_results": {"notes": ["By their coarse meshes of k-points, the list's energies can be several meV off.", "The magnetic order is undecided, since the lowest states are too close to rank with confidence. One of them has opposed spins and no net moment, and the values are for another.", "This is the lowest state found from seven collinear starts. The list's distances and energies, per Pa, are from rougher runs with fewer k-points, on the structure relaxed from parallel spins. With the full k-points, and relaxed only where that promised a gain, the best other state lies 0.2 meV per Pa higher. The gap depends on the order: in r²SCAN+rVV10 and on the same k-points, another state, with opposed spins and no net moment, has a gap that is 0.05 eV wider. The list leaves out the state without moments, which lies at +434."]}}